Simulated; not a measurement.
{"formula": "CuSO4·5H2O", "space_group": "P-1", "property": "relaxed structure and ground state", "method": {"name": "PBE0", "program": "dft", "in_general": "The crystal is relaxed with density functional theory in a plane-wave PAW code, using PBE0, a hybrid functional with a quarter of exact exchange, with spin. DFT starts from a learned potential's guess (PET-MAD or PET-OMat) where that lies near the starting structure, and from the starting structure too where the guess goes far. A few collinear magnetic orders are tried wherever a moment survives, and the relaxation keeps the starting symmetry unless such an order lowers it. All this is at 0 K, for perfectly ordered crystals, without zero-point energy, spin–orbit coupling, a Hubbard U or long-range dispersion forces. Here r²SCAN relaxes each crystal first and searches its magnetic orders. PBE0 then relaxes it again on a coarser k-mesh, and its energy is corrected to the usual mesh by the change that r²SCAN shows between the two. In HSE06, where we tested it, that leaves an error of about 2 meV per atom in an insulator, and up to 20 in a metal. Where both functionals give a crystal no moments and a gap of over 0.15 eV, and r²SCAN shows that the coarser mesh displaces its structure, that is corrected in the same way."}, "values": {"volume_Å3_per_atom": 8.85, "density_g_per_cm3": 2.23, "formation_energy_eV_per_atom": -1.12, "band_gap_eV": 5.18, "least_direct_gap_eV": 5.19, "magnetic_order": "ferromagnetic", "net_spin_moment_μB_per_formula_unit": 1.0, "largest_atomic_spin_moment_μB": 0.82}, "structure": {"cell": {"a": 5.958, "b": 6.053, "c": 11.049, "alpha": 77.72, "beta": 82.23, "gamma": 73.15}, "sites": [["Cu", "1a", 0, 0, 0], ["Cu", "1g", 0, 0.5, 0.5], ["H", "2i", 0.0457, 0.2179, 0.7017], ["H", "2i", 0.1222, 0.2994, 0.0958], ["H", "2i", 0.1565, 0.6505, 0.8787], ["H", "2i", 0.2483, 0.7768, 0.5039], ["H", "2i", 0.2523, 0.6104, 0.6363], ["H", "2i", 0.3234, 0.8871, 0.3063], ["H", "2i", 0.3044, 0.178, 0.631], ["H", "2i", 0.3528, 0.0864, 0.3669], ["H", "2i", 0.3312, 0.191, 0.8737], ["H", "2i", 0.423, 0.908, 0.8886], ["S", "2i", 0.3834, 0.4952, 0.2183], ["O", "2i", 0.0174, 0.737, 0.9241], ["O", "2i", 0.1587, 0.6861, 0.5658], ["O", "2i", 0.1347, 0.2187, 0.6209], ["O", "2i", 0.2177, 0.7306, 0.1909], ["O", "2i", 0.2905, 0.0427, 0.9035], ["O", "2i", 0.3316, 0.3834, 0.347], ["O", "2i", 0.369, 0.3466, 0.1312], ["O", "2i", 0.392, 0.9152, 0.3744], ["O", "2i", 0.3732, 0.4777, 0.7947]], "relaxed_in": "PBE0", "starting_structure": "a calculated one from the Materials Project", "before_relaxation": {"space_group": "P-1", "cell": {"a": 5.971, "b": 6.057, "c": 10.837, "alpha": 77.61, "beta": 82.36, "gamma": 72.98}, "sites": [["Cu", "1a", 0, 0, 0], ["Cu", "1g", 0, 0.5, 0.5], ["H", "2i", 0.0646, 0.2029, 0.7028], ["H", "2i", 0.1204, 0.3038, 0.0991], ["H", "2i", 0.1644, 0.6391, 0.8808], ["H", "2i", 0.2358, 0.7827, 0.5094], ["H", "2i", 0.2543, 0.6005, 0.6419], ["H", "2i", 0.3062, 0.9056, 0.3048], ["H", "2i", 0.3226, 0.1673, 0.6273], ["H", "2i", 0.3368, 0.1042, 0.3695], ["H", "2i", 0.3431, 0.1832, 0.8766], ["H", "2i", 0.4307, 0.8949, 0.8927], ["S", "2i", 0.3771, 0.5081, 0.215], ["O", "2i", 0.0192, 0.7419, 0.9169], ["O", "2i", 0.1484, 0.6884, 0.5745], ["O", "2i", 0.1497, 0.2063, 0.6179], ["O", "2i", 0.2046, 0.7436, 0.1898], ["O", "2i", 0.2965, 0.0344, 0.9039], ["O", "2i", 0.3361, 0.3913, 0.3482], ["O", "2i", 0.3619, 0.3593, 0.1246], ["O", "2i", 0.3739, 0.93, 0.3772], ["O", "2i", 0.3785, 0.4588, 0.8023]]}}, "measured": ["Measured at an unlisted temperature: a = 5.986 Å, b = 6.141 Å, c = 10.736 Å, α = 77.33°, β = 82.27° and γ = 72.57° (Bacon and Titterton, Zeitschrift für Kristallographie, 1975; COD 9008253). The relaxed volume is 1.4% larger. In the measured cell, the relaxed fractional coordinates put every atom within 0.15 Å of its measured place."], "notes_on_the_results": {"notes": ["Relaxed CuSO₄·5H₂O: space group P-1, 42 atoms in the primitive cell, 8.85 Å³ per atom, 2.23 g/cm³", "Neighbours: Cu1 has 6 O (2 at 1.92, 2 at 1.96 and 2 at 2.61 Å) [CuO₄ square]. Cu2 has 6 O (4 at 1.96 and 2 at 2.46 Å) [CuO₆ octahedron, uneven bonds]. H1, H5, H6 and H9 have 1 O at 0.97 to 0.98 Å, and face 1 O at 1.83 to 2.00 Å (O–H···O 156 to 170°). H2, H3, H4, H7, H8 and H10 have 1 O at 0.98 Å, and face 1 O at 1.69 to 1.75 Å (O–H···O 170 to 177°). S has 4 O (1 at 1.47, 2 at 1.48 and 1 at 1.49 Å). O1, O2, O3 and O5 have 2 H at 0.97 to 0.98 Å (109 to 112° apart) and 1 Cu at 1.92 to 1.96 Å. O4 and O6 have 1 S at 1.47 to 1.48 Å and 1 Cu at 2.46 to 2.61 Å (S–O–Cu 131 to 137°). O7 and O9 have 1 S at 1.48 to 1.49 Å. O8 has 2 H at 0.97 and 0.98 Å (106° apart).", "The strongest bonds, judged by their lengths, form separate CuH₈S₂O₁₂, CuO₄H₈ and H₂O groups, and the shortest contact between those is H–O at 1.69 Å. Between atoms other than H it is Cu–O at 2.61 Å.", "DFT ends in this structure both from the starting structure and from a learned potential's guess. Those two relaxations were in r²SCAN, from whose result PBE0 went on.", "Formation energy: −1.120 eV per atom, from fcc Cu (space group Fm-3m), H₂ molecules, orthorhombic S₈ (space group Fddd) and O₂ molecules.", "Magnetism: undecided, since PBE0 can't rank its best parallel and opposed orders. The results here are for the one that is ferromagnetic, with a net moment of 1.00 μB per formula unit (μ₀M = 0.063 T). The moments within atomic spheres, whose radii are about 0.4 of each atom's shortest bond and so grow with it, are Cu1 0.82, Cu2 0.80 μB. r²SCAN searched the magnetic orders from three collinear starts, and its best with opposed spins was then relaxed in PBE0 too. In PBE0 that lies within 0.1 meV per Cu of parallel spins, which is too little to rank them.", "r²SCAN had relaxed the crystal to 8.50 Å³ per atom.", "Band gap (PBE0): 5.18 eV, indirect, from the zone-boundary point k = (0, 0.5, 0.5) to the zone-boundary point k = (0.5, 0, 0). Both edges belong to the minority spin. The least direct gap within one spin is 5.19 eV, at the zone-boundary point k = (0, 0.5, 0.5). On this structure r²SCAN's gap is 1.54 eV, from the zone-boundary point k = (0, 0.5, 0.5) to the zone-boundary point k = (0.5, 0, 0.5), and its least direct gap within one spin is 1.56 eV. Here k is in the reciprocal axes of the conventional cell."]}, "run_times": {"this_calculation": ["The learned potential PET-MAD, first guess at the structure, which DFT may not use (42 atoms): 33 s on 4 vCPUs (AMD EPYC).", "r²SCAN single point, 9 runs (42 atoms): from 6 s (18 k-points, spin-polarised) to 24 s (120 k-points, spin-polarised) on 16 vCPUs, summing to 2.0 min.", "r²SCAN relaxation, 4 runs (42 atoms, spin-polarised): from 12 s (18 k-points, 6 steps) to 39 s (120 k-points, 2 steps) on 16 vCPUs, summing to 98 s.", "PBE0 single point, 2 runs (42 atoms, 18 k-points, spin-polarised): 36 to 39 s each on 16 vCPUs (AMD EPYC).", "PBEsol+U single point, 4 runs (42 atoms, 8 k-points, spin-polarised): 14 s each on 4 vCPUs, summing to 56 s.", "PBEsol+U search for the lowest filling of the orbitals, 2 runs (42 atoms, 8 k-points, spin-polarised, light settings): 17 to 50 s each on 4 vCPUs (AMD EPYC).", "PBE0 single point, 2 runs (42 atoms, 18 k-points, spin-polarised): 3.5 to 5.2 min each on 16 vCPUs (AMD EPYC).", "PBE0 relaxation, 2 runs (42 atoms, 18 k-points, spin-polarised, 7 steps): 2.0 min each on 16 vCPUs (AMD EPYC).", "r²SCAN single point with band energies, 2 runs (42 atoms, 120 k-points, spin-polarised): 37 s (bands at 67 k-points) and 52 s (bands at 107 k-points) on 16 vCPUs (AMD EPYC).", "PBE0 single point with band energies (42 atoms, 24 k-points, bands at 4 k-points, spin-polarised): 56 s on 16 vCPUs (AMD EPYC).", "Together these used 5.5 vCPU-hours."]}}